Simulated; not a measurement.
{"formula": "LaZr2F11", "space_group": "Ibam", "property": "Bader charges", "method": {"name": "r²SCAN, with Bader's analysis of the density", "program": "our DFT code", "known_error": "In our tests on over 100 crystals, our DFT code's and VASP's mean charges of an element differed by 0.01 e in the median, and by about 0.3 e at most, in perchlorates, where our DFT code's match a calculation with all the electrons."}, "notes": ["A Bader charge is not an oxidation state: in a salt it's usually smaller, and in an alloy it also counts how the atoms share the space.", "Our own script averages the atoms' charges, and gives any maximum of the density on a bond between two like atoms of a non-metal or metalloid to those atoms.", "The remaining notes are on the crystal's structure and ground state.", "The gap of a halide in r²SCAN is typically 25 to 35% too narrow, by our tests."], "structure": {"cell": {"a": 7.811, "b": 10.144, "c": 11.139}, "sites": [["La", "4a", 0, 0, 0.25], ["Zr", "8j", 0.1317, 0.3195, 0], ["F", "4d", 0.5, 0, 0], ["F", "8j", 0.1306, 0.7197, 0], ["F", "16k", 0.1027, 0.1869, 0.1353], ["F", "16k", 0.2371, 0.0772, 0.3725]], "relaxed_in": "r²SCAN", "starting_structure": "a calculated one from the Materials Project"}, "values": {"mean_charges_e": {"La": 2.45, "Zr": 2.92, "F": -0.75}, "mean_basin_volumes_Å3": {"La": 17.8, "Zr": 9.7, "F": 15.2}}, "ground_state": {"method": "r²SCAN", "program": "our DFT code", "energy_above_hull_meV_per_atom": 11, "magnetic_order": "none"}, "notes_on_the_results": {"notes": ["The basins leave out 7% of the cell, where the density is under 0.001 electrons per bohr³."]}, "run_times": {"this_property": ["Our DFT code, r²SCAN single point with Bader charges (28 atoms, 96 k-points): 11 s on 16 vCPUs (AMD EPYC)."]}}